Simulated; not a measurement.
{"formula": "La6O8Se", "space_group": "R-3", "property": "band gap under pressure", "method": {"name": "r²SCAN, from cells of slightly less and more volume with the shape and atoms relaxed, at 0 K", "program": "dft", "known_error": "In our tests of r²SCAN on nine mostly stiff crystals without moments, the gap's dE/d ln V was on average 1.0 eV from the measured one and its dE/dP 7 meV per GPa, though a soft crystal's error per GPa can be many times that."}, "notes": ["The remaining notes are on the crystal's structure and ground state.", "The gap in r²SCAN is typically 20 to 30% too narrow, by our tests."], "caution": "Some of these results are doubtful; see the notes after them.", "values": {"gap_slope_with_pressure_meV_per_GPa": null, "gap_slope_with_log_volume_eV": null, "least_direct_gap_slope_with_log_volume_eV": null, "hydrostatic_bulk_modulus_GPa": 53.4}, "structure": {"cell": {"a": 6.942, "c": 19.71}, "sites": [["La", "18f", 0.0095, 0.3195, 0.2445], ["O", "6c", 0, 0, 0.3167], ["O", "18f", 0.0057, 0.3471, 0.7885], ["Se", "3a", 0, 0, 0]], "relaxed_in": "r²SCAN", "starting_structure": "a calculated one from the Alexandria database"}, "ground_state": {"method": "r²SCAN", "program": "dft", "energy_above_hull_meV_per_atom": 78, "band_gap_eV": 3.66, "magnetic_order": "none"}, "notes_on_the_results": {"notes": ["With 2% less and more volume (steps of 0.02 in ln V), and the shape and atoms relaxed, the pressure changes by +1.33 and −0.81 GPa, which is a bulk modulus of 53.4 GPa. Each 1% of volume changes a by 0.19% and c by 0.61%.", "The r²SCAN gap changes by −23 meV when squeezed and by +9 meV when stretched. Those make no single slope. The squeezed side alone gives a dE/d ln V of 1.13 eV and the stretched side 0.44, and neither counts as a result.", "The least direct gap changes by −54 meV when squeezed and by +3 meV when stretched. Those make no single slope. The squeezed side alone gives a dE/d ln V of 2.72 eV and the stretched side 0.14, and neither counts as a result."]}, "run_times": {"this_property": ["r²SCAN relaxation in a fixed cell, 7 runs (15 atoms, 162 k-points): from 8 s to 36 s (both of those: 4 steps) on 16 vCPUs, summing to 2.2 min.", "r²SCAN single point with band energies, 3 runs (15 atoms, 50 k-points, bands at 38 k-points): 22 to 25 s each on 4 vCPUs (AMD EPYC), summing to 71 s.", "Together these used 40 vCPU-minutes."]}}